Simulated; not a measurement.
{"formula": "Cs4As2O5", "space_group": "Cm", "property": "refractive index and optical absorption", "method": {"name": "r²SCAN+rVV10 by independent particles, moved to HSE06's gap, without excitons, local fields, phonons or spin–orbit coupling", "program": "dft", "known_error": "In our tests on 54 crystals with direct gaps over 1.2 eV, it missed the refractive index measured below the gap by 3% on average, while Abbe numbers were about a quarter too high, and absorption near the edge was often only half the measured."}, "notes": ["The onsets share the error of HSE06's gap. In our tests on 150 semiconductors to which it gave 1 to 4 eV, HSE06 missed the measured gap by 0.3 eV on average, and was up to about 1 eV too narrow in ionic ones.", "The remaining notes are on the crystal's structure and ground state.", "The gap in r²SCAN+rVV10 is typically 20 to 30% too narrow, by our tests."], "values": {"refractive_index_at_long_wavelengths": 1.79, "electronic_permittivity": 3.21, "refractive_index_at_589_nm": 1.83, "refractive_index_at_589_nm_by_polarisation": {"at 33° from a": 1.79, "along b": 1.83, "at 44° from c": 1.88}, "birefringence_at_long_wavelengths": 0.067, "birefringence_at_589_nm": 0.085, "abbe_number": 25, "onset_of_direct_absorption_at_1_per_μm_eV": 3.92, "onset_above_band_gap_eV": 0.04, "onset_of_direct_absorption_at_10_per_μm_eV": 4.28, "direct_absorption_at_589_nm_per_μm": 0, "efficiency_of_an_ideal_solar_cell_0.5_μm_thick_by_direct_absorption_percent": 0.1}, "structure": {"cell": {"a": 10.328, "b": 6.735, "c": 7.855, "beta": 100.49}, "sites": [["Cs", "2a", 0, 0, 0], ["Cs", "2a", 0.0038, 0, 0.5076], ["Cs", "2a", 0.33, 0, 0.3359], ["Cs", "2a", 0.6654, 0, 0.6632], ["As", "2a", 0.3665, 0, 0.8376], ["As", "2a", 0.6473, 0, 0.1855], ["O", "2a", 0.5376, 0, 0.9723], ["O", "4b", 0.092, 0.2979, 0.2885], ["O", "4b", 0.3847, 0.2008, 0.707]], "relaxed_in": "r²SCAN+rVV10", "starting_structure": "a calculated one from the Alexandria database"}, "ground_state": {"method": "r²SCAN+rVV10", "program": "dft", "energy_above_hull_meV_per_atom": 46, "magnetic_order": "none"}, "notes_on_the_results": {"notes": ["Every transition is moved up by 0.77 eV, which makes the least direct gap 3.88 eV, as in HSE06. That is also its band gap.", "The transition across r²SCAN+rVV10's least direct gap, at Γ, is weak: its Kane energy 2|p|²/m is 0.75 eV, as a mean over polarisations. The first transition at that point whose mean Kane energy is 1 eV or more lies 2.51 eV higher.", "Some polarisation reaches 1 per μm at 3.88 eV, and at 4.24 eV all of them do, a spread of 0.36 eV. The first polarisation lies at 47° from c and the last at 38° from c, 85° apart.", "Up to 11 eV, the mean ε₂, smoothed by 0.1 eV, has peaks of 1.9 at 4.5 eV, 1.6 at 5.8 eV and 3.0 at 9.5 eV."]}, "run_times": {"this_property": ["HSE06 single point with band energies (11 atoms, 18 k-points, bands at 5 k-points): 27 s on 16 vCPUs (Intel Xeon).", "r²SCAN+rVV10 single point with independent-particle optics (11 atoms, 72 k-points, 36-point k-mesh for the optics, 98 bands, k·p interpolation between the k-points): 30 s on 4 vCPUs (AMD EPYC).", "r²SCAN+rVV10 single point with independent-particle optics (11 atoms, 72 k-points, 1 k-point for the optics, 23 empty bands): 33 s on 4 vCPUs (AMD EPYC).", "Together these used 11 vCPU-minutes."]}}